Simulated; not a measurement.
{"formula": "Fe3O4", "space_group": "Fd-3m", "property": "sound speeds, the Debye temperature, and rough estimates of the thermal conductivity", "method": {"name": "Christoffel's equation for sound, starting from the crystal as relaxed in BEEF-vdW", "program": "VASP 6.6.1", "run_in": "BEEF-vdW", "by_quantity": ["Debye temperature, longitudinal speed of sound, transverse speed of sound: BEEF-vdW, from the elastic constants"], "in_general": "The elastic constants, from strained cells in the ground state's own method, give the speeds and the Debye temperature. Cahill's model gives the conductivity of a glass, and Slack's formula a rough one for the crystal, with no scattering calculated and the anharmonicity guessed from Poisson's ratio. In our test on 51 measured crystals, with r²SCAN's elastic constants, Slack's was typically off by a factor of 2.6, either way. The ground state's own program gives the stresses. Our own scripts fit the elastic constants to them, and apply the published formulas.", "caveats": ["The ground state's runs didn't search the filling of the open d or f shell, so a state of lower energy, perhaps with a gap, may have been missed."]}, "structure": {"origin_choice": 2, "cell": {"a": 8.451}, "sites": [["Fe", "8a", 0.125, 0.125, 0.125], ["Fe", "16d", 0.5, 0.5, 0.5], ["O", "32e", 0.2546, 0.2546, 0.2546]], "relaxed_in": "BEEF-vdW", "starting_structure": "a measured one from the Crystallography Open Database"}, "values": {"longitudinal_sound_speed_of_a_polycrystal_in_km/s": 6.74, "shear_sound_speed_of_a_polycrystal_in_km/s": 3.2, "Debye_mean_of_the_sound_speeds_in_km/s": 3.6, "highest_sound_speed_in_any_direction_in_km/s": 6.85, "lowest_sound_speed_in_any_direction_in_km/s": 2.98, "acoustic_impedance_of_a_polycrystal_in_MRayl": 34.4, "Debye_temperature_from_the_elastic_constants_in_K": 485, "least_lattice_thermal_conductivity_at_300_K_by_Cahill's_model_in_W/(m_K)": 1.22, "lattice_thermal_conductivity_at_300_K_by_Slack's_formula_in_W/(m_K)": null}, "notes_on_the_results": {"notes": ["Sound, from the elastic constants by VASP's BEEF-vdW: in a polycrystal 6.74 km/s lengthwise and 3.20 in shear, from a bulk modulus of 162 GPa, a shear modulus of 52.3 GPa and a density of 5.10 g/cm³. Its acoustic impedance is 34.4 MRayl.", "The three waves' speeds in km/s are 6.60, 3.37 and 3.37 along a. Over all directions they range from 2.98 to 6.85.", "Debye temperature: 485 K, from a mean speed of 3.60 km/s, which is over the single crystal's directions and weights the slowest waves most.", "Cahill's model gives 1.22 W/(m K) at 300 K for the conductivity that its lattice would have as a glass, which is roughly the least that it could have.", "In BEEF-vdW it is a metal, whose electrons carry and scatter heat, so Slack's estimate is left out."]}, "run_times": {"this_calculation": ["The learned potential PET-OMat, finite-difference Hessian to precondition DFT's relaxation, 3 runs (14 atoms): 8 s each on 4 vCPUs (Intel Xeon), summing to 24 s.", "VASP, BEEF-vdW relaxation in a fixed cell for the elastic constants, 3 runs (14 atoms, 10×10×10 k-mesh, spin-polarised): from 14 min (3 steps) to 2.2 h (7 steps) on 16 vCPUs (AMD EPYC), summing to 4.0 h.", "Together these used 65 vCPU-hours."]}}